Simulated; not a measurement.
{"property": "hyperfine couplings of a paramagnetic defect, as ESR and ENDOR would see them", "host": "hafnon, HfSiO₄", "formula": "HfSiO4", "defect": "Y on a site of Hf next to Y on a site of Hf", "symbol": "Y_Hf–Y_Hf", "charge": 0, "spin_S": "1", "method": "Every coupling is calculated by DFT, and not measured, in the plane-wave PAW program VASP 6.6.1 (a patched build), with the tensors as in Szász, Hornos, Marsman and Gali (Phys. Rev. B 88, 075202). Each is under its method's name: the screened hybrid HSE06; DD-PBE0, an unscreened hybrid with a share of 1/ε∞ = 0.269 of exact exchange (with ε∞ from r²SCAN in our DFT code); the meta-GGA r²SCAN; or the GGA PBEsol. With less exact exchange a trapped carrier tends to spread further. The cell has 180 sites, on r²SCAN's lattice from our DFT code, with the Γ point alone, a cutoff of 400 eV and the PAW files Hf_sv, O, Si_GW and Y_sv. The starting structure and the spin came from an earlier search over sites, shapes and spins, in r²SCAN and HSE06 in our DFT code. HSE06 relaxed it at that spin, aiming at forces under 0.05 eV/Å. Each method was then made self-consistent at that one structure and spin, from HSE06's orbitals. The contact term includes VASP's perturbative term for the core's polarisation at O, which VASP finds with a GGA's potential in every method. It leaves out the frozen core's polarisation at Hf, Si and Y. No quadrupole coupling is given for Hf, as the field gradient there depends too much on the PAW file or on spin–orbit coupling. No zero-field splitting is given, since this method can't give one for spins on heavier atoms or on separate anions. The calculation is scalar-relativistic, with no spin–orbit coupling, and so has no g shift and no orbital term. It has no vibrations either. Nuclear spins, moments and abundances are from EasySpin's table, after Stone (IAEA INDC(NDS)-0658 and 0650).", "lab_check": "For nuclei other than transition-metal guests' own, the method passed its check against 73 measured couplings of 45 centres: HSE06's median error in a coupling's size was 7%, with 65 within 30%. DD-PBE0's was 7%, r²SCAN's 10% and PBEsol's 19%. HSE06's median error in 16 measured quadrupole couplings' sizes was 8%, and 58 of 71 centres had the point group of their source's model. Signs weren't checked, and many of the measured values were read from abstracts or from others' tables. Another 8 measured centres have no finished calculation.", "known_error": "In tests in HSE06 on a few centres, the largest coupling of the atom with the most spin changed by up to 7% in a cell twice as large (5 centres, in SiC, AlN, Si₃N₄ and HfO₂), by up to 3% with a higher cutoff and finer grids (9 centres), and by under 1% when relaxed further (10). In the first two of those tests, weaker couplings changed by up to 11% and 6%. All of those were at the Γ point. For five more centres in smaller cells of InGaZnO₄, In₂O₃ and ZnO, three of them at a mean-value point, the higher cutoff and finer grids changed none by over 4%. In narrower gaps the spin reaches further, and the errors are larger: for Se⁺ in Si, in PBEsol, 512 sites on a mesh changed the nearest Si's coupling by about 20%, and a weaker one by over a factor of two. Each PAW file was tested on a few small radicals or free ions, against all-electron X2C in PySCF in the same functional, with the coupling's operator by our own code. Each isotope below has VASP's error in a for the worst test with s-like spin, and for the worst with pure p or d spin, whose a comes from polarisation alone, where there was such a test. Those errors are percentages of the all-electron HSE06 value, and a positive one lies on the side away from zero. With p or d spin, much of r²SCAN's and PBEsol's difference from HSE06 in a is this error in the core's treatment, so b and the atoms' spins compare the functionals more fairly. The field gradients weren't tested in that way. Quadrupole couplings of B, Zn, Ga, Ge and In may be somewhat off. Searching 61 defects again, with three times the random moves, found a lower state at 7 of their 183 stable charges (4%).", "definitions": "Couplings are for H = S·A·I, with the state's whole spin S, and include the sign of the isotope's magnetic moment. The isotropic part a is the contact term. The axial part b is half of the dipolar principal value of largest size, so an axial tensor has a + 2b along its axis and a − b across it. At g = 2, 28.0 MHz splits a line by 1 mT. Vzz is the electric field gradient's principal value of largest size, and η is |Vxx − Vyy|/|Vzz|. In the methods other than HSE06, b and Vzz are from the principal values whose axes lie nearest to HSE06's. An atom's spin is the net spin, in electrons, of all the space that is nearer to it than to any other atom, so a vacancy's is shared among its neighbours. The parts by angular momentum are those within its PAW sphere, which misses much of a diffuse orbital and can take in some of a neighbour's. Places are in Å from the defect's middle. They and the axes are in the Cartesian frame of the primitive cell below. A small v is a vacancy.", "structure_in_HSE06": {"in_words": "One Y lies on an 8-fold site of Hf, with 8 O at 2.13 to 2.45 Å. One Y lies on an 8-fold site of Hf, with 8 O at 2.13 to 2.45 Å. Those two atoms are 3.92 Å apart.", "atoms_as_element_x_y_z_spin": ["Y -1.79 0.00 0.79 -0.01", "Y 1.79 0.00 -0.79 -0.01", "O -3.90 0.00 1.14 0.00", "O 3.90 0.00 -1.14 0.00", "O -1.59 2.15 0.33 0.04", "O 1.59 -2.15 -0.33 0.04", "O 1.57 2.14 -0.32 0.04", "O -1.57 -2.14 0.32 0.04", "O 1.64 1.25 -2.74 0.02", "O -1.64 -1.25 2.74 0.02", "O -1.65 1.26 2.75 0.02", "O 1.65 -1.26 -2.75 0.02", "O 0.50 0.01 1.29 0.78", "O -0.50 -0.01 -1.29 0.78", "O 2.99 0.00 1.24 0.02", "O -2.99 -0.01 -1.24 0.02"]}, "spin_on_all_atoms_by_element": {"HSE06": {"Hf": -0.01, "O": 2.06, "Si": -0.03, "Y": -0.02}, "DD-PBE0": {"Hf": -0.01, "O": 2.05, "Si": -0.03, "Y": -0.02}, "r²SCAN": {"Hf": -0.02, "O": 2.08, "Si": -0.04, "Y": -0.02}, "PBEsol": {"Hf": -0.02, "O": 2.06, "Si": -0.03, "Y": -0.01}}, "isotopes": {"⁸⁹Y": {"I": "1/2", "γ/2π_MHz/T": -2.095, "natural_abundance_percent": 100.0, "tests_on_radicals": {"with pure d spin": "none", "with s-like spin": {"all_electron_a_in_HSE06_MHz": -782, "VASP's_error_percent": {"HSE06": 3, "r²SCAN": 4, "PBEsol": 3}}, "VASP's_error_in_b_in_HSE06_percent": 8}}, "¹⁷O": {"I": "5/2", "γ/2π_MHz/T": -5.774, "Q_barn": -0.0256, "natural_abundance_percent": 0.038, "tests_on_radicals": {"with s-like spin": {"all_electron_a_in_HSE06_MHz": -275, "VASP's_error_percent": {"HSE06": 3, "r²SCAN": 15, "PBEsol": 6}}, "with pure p spin": {"all_electron_a_in_HSE06_MHz": -58.8, "VASP's_error_percent": {"HSE06": 5, "r²SCAN": 69, "PBEsol": 19}}, "VASP's_error_in_b_in_HSE06_percent": 2}}, "²⁹Si": {"I": "1/2", "γ/2π_MHz/T": -8.465, "natural_abundance_percent": 4.6832, "tests_on_radicals": {"with s-like spin": {"all_electron_a_in_HSE06_MHz": -416, "VASP's_error_percent": {"HSE06": 1, "r²SCAN": -5, "PBEsol": 2}}, "with pure p spin": {"all_electron_a_in_HSE06_MHz": -145, "VASP's_error_percent": {"HSE06": 3, "r²SCAN": -15, "PBEsol": 8}}, "VASP's_error_in_b_in_HSE06_percent": -1}}, "¹⁷⁷Hf": {"I": "7/2", "γ/2π_MHz/T": 1.728, "Q_barn": 3.37, "natural_abundance_percent": 18.6, "tests_on_radicals": {"with pure d spin": "none", "with s-like spin": {"all_electron_a_in_HSE06_MHz": 511, "VASP's_error_percent": {"HSE06": 10, "r²SCAN": 10, "PBEsol": 12}}, "VASP's_error_in_b_in_HSE06_percent": -7}}}, "about_the_shells": "No symmetry was imposed on the runs. The approximate point group has those of the crystal's operations that keep the nearby atoms within 0.07 Å (0.2 Å in a flexible network, if its bonds match), and the main spins and their couplings within 15%, in HSE06 or on a mesh if one was run. Spins and tensors are averaged over it, since the supercell and its k-point often have less symmetry than the defect. Where they split like nuclei by more than that, the group found is too low. A shell is the nuclei of one element that lie about as far from the defect's middle and whose principal values match within about 5% of the largest, by symmetry or by chance. Its values are their mean, and its place, neighbours and axis are those of one of them. Only the defect's own atoms, those with the most spin and the most strongly coupled are given, and none that lies nearly as close to the defect's image in the next cell. The values are for one frozen structure, whose spin can be gathered on fewer atoms than ESR finds. A real centre that hops or tunnels between like distortions shows their average, and one on another of the host's sites may differ.", "approximate_point_group": "C2h", "shells": [{"nucleus": "⁸⁹Y", "count": 2, "role": "the defect's own", "place_Å": "-1.80 0.00 0.79", "from_the_nearest_atom_with_the_most_spin_Å": 2.35, "neighbours": "8 O at 2.13 to 2.45 Å", "spin_on_each_atom": {"HSE06": -0.01, "DD-PBE0": -0.01, "r²SCAN": -0.01, "PBEsol": -0.007}, "spin_in_its_sphere_in_HSE06": {"s": -0.001, "p": -0.007, "d": -0.012, "f": -0.001}, "isotropic_a_MHz": {"HSE06": 3.41, "DD-PBE0": 3.45, "r²SCAN": 3.22, "PBEsol": 2.36}, "axial_b_MHz": {"HSE06": 0.09, "DD-PBE0": 0.09, "r²SCAN": 0.13, "PBEsol": 0.1}, "principal_values_in_HSE06_MHz": [3.59, 3.34, 3.31], "axis_of_b_in_HSE06": "0.99 0.00 -0.11"}, {"nucleus": "¹⁷O", "count": 2, "role": "the one with the most spin in HSE06", "place_Å": "0.50 0.01 1.29", "neighbours": "1 Si at 1.68 Å and 2 Y at 2.35 to 2.45 Å", "spin_on_each_atom": {"HSE06": 0.778, "DD-PBE0": 0.801, "r²SCAN": 0.595, "PBEsol": 0.462}, "spin_in_its_sphere_in_HSE06": {"s": 0.011, "p": 0.625}, "isotropic_a_MHz": {"HSE06": -21.7, "DD-PBE0": -22.5, "r²SCAN": -34.1, "PBEsol": -7.9}, "core's_part_of_a_in_HSE06_MHz": 49.2, "axial_b_MHz": {"HSE06": -58.5, "DD-PBE0": -60.2, "r²SCAN": -45.2, "PBEsol": -34.0}, "principal_values_in_HSE06_MHz": [-139, 37.3, 36.3], "axis_of_b_in_HSE06": "0.00 1.00 0.00", "quadrupole_coupling_eQVzz/h_MHz": {"HSE06": -13.3, "DD-PBE0": -13.8, "r²SCAN": -9.64, "PBEsol": -6.64}, "η_in_HSE06": 0.46}, {"nucleus": "²⁹Si", "count": 2, "place_Å": "1.83 0.01 2.33", "from_the_nearest_atom_with_the_most_spin_Å": 1.68, "neighbours": "4 O at 1.59 to 1.68 Å", "spin_on_each_atom": {"HSE06": -0.013, "DD-PBE0": -0.013, "r²SCAN": -0.014, "PBEsol": -0.008}, "spin_in_its_sphere_in_HSE06": {"s": -0.004, "p": -0.01, "d": -0.002}, "isotropic_a_MHz": {"HSE06": 14.5, "DD-PBE0": 14.6, "r²SCAN": 13.6, "PBEsol": 10.5}, "axial_b_MHz": {"HSE06": -0.61, "DD-PBE0": -0.62, "r²SCAN": -0.42, "PBEsol": -0.31}, "principal_values_in_HSE06_MHz": [15.6, 14.6, 13.3]}, {"nucleus": "¹⁷O", "count": 4, "place_Å": "1.69 1.24 3.34", "from_the_nearest_atom_with_the_most_spin_Å": 2.67, "neighbours": "1 Si at 1.60 Å and 2 Hf at 2.13 to 2.29 Å", "spin_on_each_atom": {"HSE06": 0.045, "DD-PBE0": 0.042, "r²SCAN": 0.055, "PBEsol": 0.057}, "spin_in_its_sphere_in_HSE06": {"s": 0.001, "p": 0.041}, "isotropic_a_MHz": {"HSE06": -1.32, "DD-PBE0": -1.31, "r²SCAN": -2.6, "PBEsol": -0.74}, "core's_part_of_a_in_HSE06_MHz": 3.4, "axial_b_MHz": {"HSE06": -4.19, "DD-PBE0": -3.96, "r²SCAN": -4.81, "PBEsol": -4.61}, "principal_values_in_HSE06_MHz": [-9.7, 2.92, 2.82], "axis_of_b_in_HSE06": "0.76 0.01 0.65", "quadrupole_coupling_eQVzz/h_MHz": {"HSE06": 2.55, "DD-PBE0": 2.58, "r²SCAN": 2.08, "PBEsol": 1.88}, "η_in_HSE06": 0.97}, {"nucleus": "¹⁷O", "count": 4, "place_Å": "1.59 -2.15 -0.33", "from_the_nearest_atom_with_the_most_spin_Å": 2.91, "neighbours": "1 Si at 1.61 Å, 1 Y at 2.20 Å and 1 Hf at 2.23 Å", "spin_on_each_atom": {"HSE06": 0.035, "DD-PBE0": 0.033, "r²SCAN": 0.045, "PBEsol": 0.046}, "spin_in_its_sphere_in_HSE06": {"s": 0.001, "p": 0.033}, "isotropic_a_MHz": {"HSE06": -2.87, "DD-PBE0": -2.89, "r²SCAN": -3.48, "PBEsol": -1.6}, "core's_part_of_a_in_HSE06_MHz": 2.61, "axial_b_MHz": {"HSE06": -3.04, "DD-PBE0": -2.85, "r²SCAN": -3.73, "PBEsol": -3.5}, "principal_values_in_HSE06_MHz": [-8.95, 0.49, -0.13], "axis_of_b_in_HSE06": "-0.63 0.65 0.42", "quadrupole_coupling_eQVzz/h_MHz": {"HSE06": 2.41, "DD-PBE0": 2.39, "r²SCAN": 2.16, "PBEsol": 2.02}, "η_in_HSE06": 0.94}, {"nucleus": "¹⁷O", "count": 4, "place_Å": "-1.65 1.26 2.75", "from_the_nearest_atom_with_the_most_spin_Å": 2.88, "neighbours": "1 Si at 1.62 Å, 1 Hf at 2.10 Å and 1 Y at 2.33 Å", "spin_on_each_atom": {"HSE06": 0.017, "DD-PBE0": 0.015, "r²SCAN": 0.035, "PBEsol": 0.043}, "spin_in_its_sphere_in_HSE06": {"p": 0.016}, "isotropic_a_MHz": {"HSE06": -1.08, "DD-PBE0": -1.03, "r²SCAN": -2.2, "PBEsol": -0.99}, "core's_part_of_a_in_HSE06_MHz": 1.33, "axial_b_MHz": {"HSE06": -1.68, "DD-PBE0": -1.51, "r²SCAN": -2.81, "PBEsol": -3.16}, "principal_values_in_HSE06_MHz": [-4.44, 0.69, 0.51], "axis_of_b_in_HSE06": "0.84 -0.29 -0.46", "quadrupole_coupling_eQVzz/h_MHz": {"HSE06": -3.33, "DD-PBE0": -3.35, "r²SCAN": -3.07, "PBEsol": -2.94}, "η_in_HSE06": 0.08}, {"nucleus": "¹⁷O", "count": 2, "place_Å": "2.99 0.00 1.24", "from_the_nearest_atom_with_the_most_spin_Å": 2.49, "neighbours": "1 Si at 1.59 Å, 1 Hf at 2.10 Å and 1 Y at 2.36 Å", "spin_on_each_atom": {"HSE06": 0.023, "DD-PBE0": 0.021, "r²SCAN": 0.032, "PBEsol": 0.039}, "spin_in_its_sphere_in_HSE06": {"p": 0.021}, "isotropic_a_MHz": {"HSE06": -0.15, "DD-PBE0": -0.12, "r²SCAN": -0.93, "PBEsol": -0.01}, "core's_part_of_a_in_HSE06_MHz": 1.68, "axial_b_MHz": {"HSE06": -2.01, "DD-PBE0": -1.89, "r²SCAN": -2.66, "PBEsol": -3.02}, "principal_values_in_HSE06_MHz": [-4.18, 2.06, 1.65], "axis_of_b_in_HSE06": "0.00 1.00 0.00", "quadrupole_coupling_eQVzz/h_MHz": {"HSE06": -3.13, "DD-PBE0": -3.16, "r²SCAN": -2.83, "PBEsol": -2.66}, "η_in_HSE06": 0.03}, {"nucleus": "¹⁷⁷Hf", "count": 2, "place_Å": "1.64 0.01 5.27", "from_the_nearest_atom_with_the_most_spin_Å": 4.14, "neighbours": "8 O at 2.10 to 2.30 Å", "spin_on_each_atom": {"HSE06": 0.0, "DD-PBE0": 0.0, "r²SCAN": -0.001, "PBEsol": -0.001}, "isotropic_a_MHz": {"HSE06": -1.24, "DD-PBE0": -1.2, "r²SCAN": -1.19, "PBEsol": -1.12}, "axial_b_MHz": {"HSE06": 0.12, "DD-PBE0": 0.11, "r²SCAN": 0.12, "PBEsol": 0.11}, "principal_values_in_HSE06_MHz": [-1.4, -1.31, -1.01], "axis_of_b_in_HSE06": "0.00 1.00 0.00"}], "agreement_between_methods": {"about": "Each is against HSE06. The overlap is 1 − Σ|s − s′|/Σ(|s| + |s′|) over all atoms, and is 1 where their spins are the same. The counts and the mean are over the shells above that have a principal value of 5 MHz or more in HSE06, and the mean is of the changes' sizes, in the principal value whose axis lies nearest to that of HSE06's largest. DD-PBE0 has nearly HSE06's share of exact exchange in this host, so their agreement is little test.", "DD-PBE0": {"overlap_of_the_atoms'_spins": 0.98, "shells_with_the_same_sign_of_a": "4 of 4", "same_strongest_shell": true, "mean_change_in_the_largest_principal_value_percent": 3}, "r²SCAN": {"overlap_of_the_atoms'_spins": 0.82, "shells_with_the_same_sign_of_a": "4 of 4", "same_strongest_shell": true, "mean_change_in_the_largest_principal_value_percent": 17}, "PBEsol": {"overlap_of_the_atoms'_spins": 0.69, "shells_with_the_same_sign_of_a": "4 of 4", "same_strongest_shell": true, "mean_change_in_the_largest_principal_value_percent": 20}}, "host_crystal": {"space_group": "I4_1/amd", "primitive_cell_Å": ["3.2906 3.2906 2.9854", "-3.2906 -3.2906 2.9854", "3.2906 -3.2906 -2.9854"], "supercell_matrix": [[3, 1, 1], [-1, 0, 2], [-2, -3, -2]], "nearest_image_Å": 13.7}, "run_times": ["a rough start in PBEsol or PBEsol+U, an HSE06 relaxation, and the couplings in HSE06 and then in the three other methods, in VASP (180 atoms): 16,235 s on 16 vCPUs (Intel Xeon)."]}